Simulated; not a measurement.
{"formula": "BaAl2As2", "space_group": "P2_1/c", "property": "large polarons", "method": {"name": "r²SCAN+rVV10, by Fröhlich's model and Feynman's solution of it, from the band masses, the Born charges and the vibrations at Γ, with the response to a field in r²SCAN", "program": "dft", "known_error": "In our tests on six simple semiconductors and halides, the electrons' coupling lay within 20% of the value that follows from measurements in five (listed by Devreese, arXiv:cond-mat/0004497) and was half of it in CuCl (whose measured phonon we took from memory), and holes, edges of d or f bands and compounds of Pb, Bi or Po weren't tested."}, "notes": ["Spin–orbit coupling is left out. Where an edge is made of the levels of As, other than s levels, it can change that carrier's mass severalfold, and the other values change with the mass.", "Masses are in electron masses, at the polar phonons' energy from each band edge, and α is the Fröhlich coupling. The model leaves out short-range forces, which can trap a carrier whatever its α.", "Here k is in the reciprocal vectors of the cell that is given.", "The remaining notes are on the crystal's structure and ground state.", "The gap in r²SCAN+rVV10 is typically 20 to 30% too narrow, by our tests."], "caution": "Some of these results are doubtful; see the notes after them.", "structure": {"cell": {"a": 7.598, "b": 9.882, "c": 7.598, "beta": 115.22}, "sites": [["Ba", "4e", 0.0851, 0.096, 0.2771], ["Al", "4e", 0.4402, 0.7108, 0.8755], ["Al", "4e", 0.4413, 0.0062, 0.7662], ["As", "4e", 0.2315, 0.6827, 0.0545], ["As", "4e", 0.2895, 0.1172, 0.9644]], "relaxed_in": "r²SCAN+rVV10", "starting_structure": "a guess, made by putting other elements into another crystal's structure, and relaxing or resizing it with learned potentials"}, "values": {"electron_frohlich_coupling": null, "electron_polaron_binding_meV": null, "electron_polaron_mass_m_e": null, "hole_frohlich_coupling": 0.804, "hole_polaron_binding_meV": 17, "hole_polaron_mass_m_e": 0.6, "mean_longitudinal_polar_phonon_meV": 21}, "ground_state": {"method": "r²SCAN+rVV10", "program": "dft", "energy_above_hull_meV_per_atom": 13, "magnetic_order": "none"}, "notes_on_the_results": {"notes": ["ε∞ is 10.08 and ε₀ is 17.2, and 1/ε∞ − 1/ε₀, as a mean over directions, is 0.0411. The longitudinal polar modes that screen most lie between 12 and 40 meV. One mean stands for them only roughly.", "Electrons, at a point near k = (0.3, 0, −0.05): the conductivity mass is 0.45, and α uses ⟨√m⟩² = 0.49. Summed over the polar modes, α is 0.76, and with a mean phonon of 21 meV the length √(ħ/2mω) is 19.1 Å. The polaron is bound by 16.3 meV, and its mass is 0.52. By direction and band, the masses run from about 0.26 to 0.92 or more, so one mass stands for them only roughly. None of these numbers for the electrons counts as a value, since in r²SCAN+rVV10 another valley at a point near k = (0.34, 0, −0.36), or a flat stretch of the band, lies within 0.05 eV of their edge, and the model leaves that out.", "Holes, at a point near k = (0.17, 0.29, −0.17): the conductivity mass is 0.52, and α uses ⟨√m⟩² = 0.54. Summed over the polar modes, α is 0.80, and with a mean phonon of 21 meV the length √(ħ/2mω) is 18.2 Å. The polaron is bound by 17.2 meV, and its mass is 0.60.", "With so narrow a calculated gap, ε∞ and a light band's mass can be far off, and the polarons' values with them."]}, "run_times": {"this_property": ["r²SCAN+rVV10 finite-difference Γ-point phonons with their ground state (20 atoms, 48 k-points): 2.1 min on 16 vCPUs (AMD EPYC).", "r²SCAN DFPT permittivity and Born charges with their ground state (20 atoms, 48 k-points, further k-points of its own for the field's response): 3.8 min on 16 vCPUs (Intel Xeon).", "r²SCAN+rVV10 single point with band energies, 5 runs (20 atoms, 3×3×3 k-mesh): from 4 s (bands at 10 k-points) to 2.0 min (bands at 393 k-points) on 16 vCPUs, summing to 3.3 min.", "r²SCAN+rVV10 single point with band energies (20 atoms, 3×3×3 k-mesh, bands at 1 k-point): 27 s on 4 vCPUs (Intel Xeon).", "Together these used 2.5 vCPU-hours."]}}